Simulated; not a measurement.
{"molecule": "AlCl(OH)", "what": "The cross section and rate for the ionisation of chloro(hydroxo)aluminium by electrons, with its polarisability, in the gas", "formula": "HAlClO", "ligands": {"OH": "hydroxo"}, "about": "Each species is calculated as one molecule in vacuum, in its lowest form found. Molecules are chosen to fill series, and some have never been made.", "series": ["The ions of MCl(OH), in the gas", "The ions of Al(OH)X, in the gas", "The ions of AlClX, in the gas", "The ions of AlClₙ(OH), in the gas", "The ions of AlCl₂₋ₙ(OH)ₙ, in the gas", "The ions of AlCl(OH)ₙ, in the gas"], "method": {"structure": "The lowest form found of the neutral, a doublet, from starts that the learned potential OrbMol-v2 proposed. It was relaxed in ωB97X-D3(BJ), in PySCF.", "cross_section": "The binary-encounter-Bethe (BEB) model of Kim and Rudd (Phys. Rev. A 50, 3954), a formula with no fitted constant, on the binding and kinetic energies of Hartree–Fock orbitals from PySCF 2.15.1. Those are in def2-TZVP. The level with the largest share (96%) of the orbital that ωB97X-D3(BJ)'s ion lacks is moved to ωB97M-V's vertical ionisation energy, as is any that lies above that, and the others keep Hartree–Fock's energies, which are often too deep. The rates depend strongly on those levels, so they're rougher than the peak. It's the total over all the ions that a collision gives, but leaves out excitation followed by autoionisation. Orbitals of like energies are listed together. Atoms beyond Ne have that basis uncontracted, and SBKJC core potentials, after Huo and Kim (Chem. Phys. Lett. 319, 576). Ionisation from those cores is left out.", "on_G₀W₀'s_levels": "The same sum, on ωB97X-D3(BJ)'s orbitals in that basis, with their binding energies from PySCF's G₀W₀ (density-fitted, by analytic continuation), and with no level moved. Each estimates a band of the photoelectron spectrum, without spin–orbit coupling, though beyond about 20 eV a real band often breaks up into satellites. Levels that DFT puts deeper than 40 eV only keep DFT's energies, and are marked so. A level's make-up is Löwdin's, in the free atoms' orbitals. Each spin has levels of its own, which only roughly stand for the ion's multiplets.", "dipole_and_polarisability": "ωB97M-V without its VV10 term, in PySCF, with all electrons in x2c-TZVPPall and diffuse functions. The polarisability is the electronic part alone, from the dipole in small static fields."}, "checks_against_measurements": ["On 13 measured peak cross sections of main-group molecules (etchants, CO2 and halides of Si, Ga, Ge and Sn), BEB on Hartree–Fock's levels is off by a mean of 1.54 Å² (20.6%), and it misses the limits that were set beforehand (20% in values, 50% in their differences, and 85% of those with the right sign). Its mean signed error is -9.8%, and its largest is 3.71 Å². Its differences between related molecules are 38% off, and 10 of the 11 that are clearly not zero have the right sign. On those 13, BEB on G₀W₀'s levels is off by 22.7%, and misses the limits too. On 7 more (alcohols, oxides of nitrogen and C2H2), which are too few to judge, the two are off by 12.5% and 20.6%, or 16.1% and 19.5% with a rough value for SiMe4.", "The rates, and the cross sections away from the peak, aren't checked.", "On 240 measured photoelectron bands up to 20 eV, of 50 small closed-shell molecules with no metal (matched in order), G₀W₀ is off by a mean of 0.24 eV (1.6%) and at most 1.0 eV, which passes the limit of 3% that was set beforehand. On 58 measured first bands of closed shells, many with heavy atoms, G₀W₀ is off by a mean of 0.15 eV (1.3%) and at most 0.5 eV, which passes the limit of 3% that was set beforehand. Radicals' aren't checked.", "On 16 measured polarisabilities (of hydrides, halides, three metallocenes and OsO4), ωB97M-V is off by a mean of 0.31 Å³ (3.6%), which passes the limit of 6% that was set beforehand, as do its trends. It had no case like this one, so this counts as unchecked."], "vertical_ionisation_energy_eV": {"ωB97M-V": 8.41, "PBE0-D3(BJ)": 8.62, "r²SCAN-D4": 8.6, "B2GP-PLYP-D3(BJ)": 8.5, "CCSD(T)": 8.49}, "Hartree–Fock_orbitals_[binding_eV,kinetic_eV,electrons]": [[9.1, 15.8, 1, "moved to the ionisation energy"], [12.6, 23.1, 4], [13.9, 53.9, 2], [14.1, 35.1, 1], [14.6, 34.8, 1], [14.6, 42.6, 1], [15.4, 42.1, 1], [18.9, 47.8, 2], [29.2, 14.3, 2], [35.8, 72.1, 2], [559.2, 794.4, 2]], "BEB_cross_section_Å²": {"10 eV": 0.237, "12 eV": 0.519, "15 eV": 1.37, "20 eV": 3.21, "30 eV": 5.6, "50 eV": 7.42, "70 eV": 7.74, "100 eV": 7.44, "200 eV": 5.82, "500 eV": 3.38, "1000 eV": 2.04}, "its_peak": {"eV": 70, "Å²": 7.74}, "BEB_rate_coefficient_for_Maxwellian_electrons_m³_per_s": {"kT = 2 eV": {"value": 3.1e-16, "with_the_methods'_highest_and_lowest_ionisation_energies": [2.8e-16, 3.1e-16]}, "kT = 3 eV": {"value": 2.1e-15, "with_the_methods'_highest_and_lowest_ionisation_energies": [1.9e-15, 2.1e-15]}, "kT = 5 eV": {"value": 1.2e-14, "with_the_methods'_highest_and_lowest_ionisation_energies": [1.2e-14, 1.2e-14]}, "kT = 10 eV": {"value": 5.8e-14, "with_the_methods'_highest_and_lowest_ionisation_energies": [5.7e-14, 5.8e-14]}}, "on_G₀W₀'s_levels": {"G₀W₀_levels_[binding_eV,kinetic_eV,electrons,make-up]": [[8.8, 18.2, 1, "47% Al 3s, 25% Al 3p"], [12.1, 23.7, 2, "92% Cl 3p"], [12.1, 30.6, 2, "77% Cl 3p, 22% O 2p"], [12.7, 47.4, 2, "72% O 2p"], [13.0, 51.3, 1, "78% O 2p"], [13.4, 50.1, 1, "73% O 2p"], [13.8, 26.2, 1, "70% Cl 3p"], [14.3, 26.6, 1, "61% Cl 3p"], [17.7, 48.0, 2, "70% O 2p"], [24.9, 14.4, 2, "85% Cl 3s"], [30.9, 72.7, 2, "74% O 2s"], [522.8, 793.9, 2, "100% O 1s", "DFT's"]], "BEB_cross_section_Å²": {"10 eV": 0.153, "12 eV": 0.397, "15 eV": 1.54, "20 eV": 3.55, "30 eV": 6.13, "50 eV": 8.1, "70 eV": 8.42, "100 eV": 8.08, "200 eV": 6.29, "500 eV": 3.64, "1000 eV": 2.19}, "its_peak": {"eV": 69, "Å²": 8.42}, "BEB_rate_coefficient_for_Maxwellian_electrons_m³_per_s": {"kT = 2 eV": 2.8e-16, "kT = 3 eV": 2.1e-15, "kT = 5 eV": 1.3e-14, "kT = 10 eV": 6.3e-14}, "agreement": "Its first level, at 8.78 eV, is 4% above ωB97M-V's vertical ionisation energy. Its peak is 9% above that on Hartree–Fock's levels, and its rate at kT = 3 eV is 1% above theirs."}, "in_ωB97M-V": {"dipole_moment_D": 2.8, "mean_polarisability_Å³": 7.81}, "atoms_in_ωB97X-D3(BJ)_Å": "Al 0.000 0.000 0.000; Cl -1.221 -1.164 -1.256; O -0.327 -0.081 1.665; H 0.165 0.400 2.330", "run_times": ["ωB97X-D3(BJ) relaxations of a neutral species, with its vibrations, and its single points in four functionals and with spin–orbit coupling, and its ions at that structure, its Hartree–Fock orbitals and its dipole in small fields, in PySCF (4 atoms): 107 s on 4 vCPUs (AMD EPYC).", "ωB97X-D3(BJ) single points of a neutral and its cation, with the neutral's Hartree–Fock orbitals and G0W0 levels, in PySCF (4 atoms): 33 s on 4 vCPUs (Intel Xeon)."]}